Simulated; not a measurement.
{"step": "Ta(CH3O)N* → Ta(CH3O)* + N*", "face": "ε-TaN(10-11)", "about": "Part of a network of reactions for the thermal atomic layer deposition of TaN on itself. The slab was cut from the crystal at rev-vdW-DF2's lattice (a = 5.210, c = 2.913 Å), and is 9.2 Å thick, with its lowest 58% of atoms held and N outermost. In rev-vdW-DF2 it had the lowest surface energy of 12 endings with the film's own formula, of 4 low-index faces that aren't polar, each in its smallest cell. In rev-vdW-DF2's tests of this slab with Cl, CO and an adatom, a finer k-mesh than the energies' moved an energy of adsorption by up to 0.02 eV (0.7%), a wider cell (where the site was the same) by 0.006 eV (0.3%), and more held layers by 0.03 eV (1.1%), where the percentages are of those energies' mean size. Vibrations are taken on a rigid slab, so by the reduced mass the stretch of a bond to one of its N, other than H's, can be a quarter or more too low. The film is taken to be this form of the crystal, though it may grow in another, or be amorphous.", "method": "Plane-wave PAW DFT in our DFT code. rev-vdW-DF2 made the structures and vibrations, from starts that learned potentials proposed, and r²SCAN+rVV10, optB88-vdW and RPBE are single points on those structures. optB88-vdW is close kin to rev-vdW-DF2, so their agreement shows little, and RPBE has no dispersion, so it binds large fragments too weakly. A star marks what is adsorbed. Each fragment is alone in its cell on a clean face, where a film that grows is crowded and rough. Energies are electronic, with no zero-point energy unless they say so. The slab is Ta48N48, with its lowest 56 atoms held, in a cell of 1.12 nm² by 27.5 Å, with a dipole correction. Its k-mesh is 2×2 shifted for structures and 3×3 shifted for energies, which are extrapolated from a Gaussian smearing of 0.2 eV. Each energy had a search for lower electronic states. rev-vdW-DF2's also tested for a magnet, and the other methods have spin only where it found one. Wavenumbers are with the slab held still, so by the reduced mass the stretch of a bond to one of its atoms is too low, by up to about half where that atom is much the lighter. Reactants and products are each at their lowest found, and apart, from runs that aren't among those timed here. Atoms count as bonded within 1.22 times the sum of their covalent radii plus 0.1 Å, and hollows of different stacking aren't told apart.", "search": "The learned potential PET-MAD began 18 scans and 40 guesses with the bonds half made, and refined the lowest, which it also tried at 24 other places. Another learned potential climbed from 32 copies of the lowest tops. DFT tried 3 of the lowest paths, and a lower one may exist. Moves between sites and conformers are taken to be faster than the step. One calculator jumped between all these structures, which is the likely cause of any warning on its trajectory's energy.", "known_errors": ["Against 15 barriers of small molecules on Ru, Rh, Ir and NiAl, derived from measurements (three are those of functionals that match molecular beams, one of them RPBE), the mean absolute error was 0.41 eV (46% of the mean size) in rev-vdW-DF2, 0.50 (55%) in r²SCAN+rVV10, 0.35 (39%) in optB88-vdW and 0.16 (18%) in RPBE. On average rev-vdW-DF2 put the 7 from the gas 0.56 eV (77%) too low, the 5 splittings on the surface 0.29 eV (31%) too low and the 3 recombinations 0.28 eV (22%) too high. In rev-vdW-DF2, 29 differences between them of over 0.2 eV (0.87 on average) were 58% off, and 86% had the right sign. So rev-vdW-DF2 missed our pass mark (0.2 eV and 25%, with differences under 50% off and 85% right in sign). RPBE met it. Trends between faces are barely tested. No measured case had a halogen, a precursor or a large ligand, or was on Mo or a silicide.", "In all 26 whole reactions that were checked against tabulated enthalpies (of metal halides, carbonyls and RuO₄), all four methods put the way from the gaseous precursor to the film too far uphill, by a mean 1.6 to 1.9 eV a molecule (47% to 57% of the mean size). Their spread doesn't show this error, and how it's shared among the steps is unknown.", "A random 162 steps were searched again on PET-MAD alone, about three times as hard and from another seed. In rev-vdW-DF2 its top was over 0.1 eV lower (about 14% of a typical barrier) in 24, and that much higher in 11. Only 10 of the lower ones were converged saddles that lead to the products, and those were at most 0.5 eV lower.", "As a test of the program alone, VASP made r²SCAN+rVV10 single points on the same structures for 1099 steps of smaller fragments without spin. Its barriers differed from our DFT code's by a mean 0.004 eV (0.6% of their mean size), and by at most 0.03."], "outcome": "The top is a saddle that was converged on DFT's forces, with a negative curvature along its mode. DFT relaxations from its two sides gave the structures before and after it. Those could stop at 0.05 eV/Å, so either may be a shelf and no true minimum.", "top_above_the_reactants_eV": {"rev-vdW-DF2": 1.31, "r²SCAN+rVV10": 1.43, "optB88-vdW": 1.24, "RPBE": 1.27, "range": "0.19 eV, 14% of their mean size (0.19 eV without RPBE)"}, "reaction_energy_eV": {"rev-vdW-DF2": 0.9, "r²SCAN+rVV10": 0.97, "optB88-vdW": 0.85, "RPBE": 0.8, "range": "0.17 eV, 19% of their mean size (0.12 eV without RPBE)", "signs": "agree"}, "rates": {"about": "By transition-state theory, at kT/h over the highest in free energy of the top and the two sides, with no tunnelling, diffusion or count of equivalent paths. Where two fragments meet, a constant is per site, and is to be multiplied by both coverages. The adsorbate's atoms vibrate harmonically on a rigid slab, with imaginary modes and those under 50 cm⁻¹ raised to that, which understates the entropy of what is loosely bound.", "°C": [200, 300, 400], "forward": {"rev-vdW-DF2_zero_point_change_to_the_top_eV": -0.02, "rev-vdW-DF2_prefactor_over_the_top_at_300_°C_per_s": "4.6e+12", "log10_rate_constant_per_s": {"rev-vdW-DF2": [-1.1, 1.4, 3.1], "r²SCAN+rVV10": [-2.4, 0.3, 2.2], "optB88-vdW": [-0.4, 1.9, 3.5], "RPBE": [-0.7, 1.6, 3.3], "range": [2.0, 1.6, 1.3], "range_without_RPBE": [2.0, 1.6, 1.3]}}, "backward": {"rev-vdW-DF2_zero_point_change_to_the_top_eV": -0.01, "rev-vdW-DF2_prefactor_over_the_top_at_300_°C_per_s": "4.2e+12", "log10_rate_constant_per_s": {"rev-vdW-DF2": [8.4, 9.1, 9.7], "r²SCAN+rVV10": [7.9, 8.7, 9.3], "optB88-vdW": [8.5, 9.2, 9.7], "RPBE": [7.7, 8.6, 9.2], "range": [0.8, 0.6, 0.5], "range_without_RPBE": [0.6, 0.5, 0.4]}}}, "in_rev-vdW-DF2": {"apart": {"Ta(CH3O)N*": "Ta to 2 N and 4 Ta; N to 2 Ta", "Ta(CH3O)*": "Ta to 2 N and 4 Ta", "N*": "N to 3 Ta"}, "along_the_path": {"before": {"eV_against_the_top_on_the_structures_mesh": -1.24, "parting_Ta1–N7_Å": 2.0, "bonded": "Ta to 2 N and 4 Ta; N to 2 Ta"}, "top": {"eV_against_the_top_on_the_structures_mesh": 0.0, "parting_Ta1–N7_Å": 3.39, "bonded": "Ta to 2 N and 4 Ta; N to 3 Ta"}, "after": {"eV_against_the_top_on_the_structures_mesh": -0.06, "parting_Ta1–N7_Å": 3.76, "bonded": "Ta to 2 N and 4 Ta; N to 3 Ta"}}, "at_the_top": {"bonds_to_the_slab_Å": {"Ta1–N(s)": [2.01, 2.06], "Ta1–Ta(s)": [2.87, 2.96, 2.98, 3.58], "N7–Ta(s)": [1.95, 2.19, 2.36]}, "own_bonds_Å": {"C2–H3": 1.1, "C2–H4": 1.1, "C2–H5": 1.1, "Ta1–O6": 1.88, "C2–O6": 1.41}, "bader_charge_e": -0.48, "bader_charges_e": {"Ta1": 1.49, "C2": 0.54, "H3": 0.02, "H4": 0.02, "H5": 0.02, "O6": -1.17, "N7": -1.41}, "work_function_eV": {"clean": 4.28, "with_it": 3.89}, "d_band_centre_of_the_bonded_atoms_when_clean_eV": 0.92, "largest_move_of_a_slab_atom_Å": 0.22, "wavenumbers_cm-1": "12 36 43 55 93 134 159 178 205 407 497 622 1137 1139 1151 1428 1440 1443 2925 2994 2998", "structure_Å": "Ta1 0.00 0.00 1.02; C2 0.71 0.32 4.19; H3 0.80 -0.60 4.78; H4 -0.05 0.97 4.64; H5 1.68 0.84 4.18; O6 0.34 -0.01 2.87; N7 -3.13 1.16 0.39; Ta(s) -1.88 0.37 -1.23; Ta(s) 0.24 -2.30 -0.86; Ta(s) 0.14 3.03 -0.88; N(s) 0.18 0.98 -0.78; Ta(s) 2.42 0.30 -0.49; N(s) -1.31 -1.25 0.16; Ta(s) -5.06 0.39 -0.73; Ta(s) -3.10 2.90 -0.47"}}, "doubts": ["Some of these results are doubtful; see the notes after them."], "notes_on_the_results": {"doubts": ["On a rigid slab the saddle has no imaginary mode, so its lowest one is left out of the rates."]}, "run_times": ["a search for a fragment's poses with the learned potential PET-MAD (103 atoms): 557 s on 16 vCPUs (Intel Xeon).", "a search for a step's saddles with the learned potential PET-MAD (103 atoms): 499 s on 16 vCPUs (Intel Xeon).", "rev-vdW-DF2 search for a saddle and its ends in our DFT code, with the learned potential PET-MAD choosing the steps, 2 runs (103 atoms): 1,497 to 3,295 s each on 16 vCPUs (AMD EPYC, Intel Xeon).", "rev-vdW-DF2 relaxation of a slab in our DFT code (96 atoms): 72 s on 16 vCPUs (AMD EPYC).", "rev-vdW-DF2 single point on a slab in our DFT code, with a search for lower electronic states, 3 runs (96 to 103 atoms): 88 to 674 s each on 16 vCPUs (AMD EPYC, Intel Xeon).", "r²SCAN+rVV10 single point on a slab in our DFT code, with a search for lower electronic states, 2 runs (96 to 103 atoms): 280 to 475 s each on 16 vCPUs (AMD EPYC).", "optB88-vdW single point on a slab in our DFT code, with a search for lower electronic states, 2 runs (96 to 103 atoms): 127 to 132 s each on 16 vCPUs (AMD EPYC, Intel Xeon).", "RPBE single point on a slab in our DFT code, with a search for lower electronic states, 2 runs (96 to 103 atoms): 103 to 127 s each on 16 vCPUs (AMD EPYC, Intel Xeon).", "searches for saddles and their ends with a learned potential, and not DFT (103 atoms): 30 s on one shared H100.", "rev-vdW-DF2 force constants of an adsorbate by finite differences in our DFT code, 2 runs (103 atoms): 468 to 777 s each on 16 vCPUs (AMD EPYC)."]}